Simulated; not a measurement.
{"formula": "Rh6SiB2", "space_group": "Immm", "property": "relaxed structure and formation energy", "method": {"name": "r²SCAN", "program": "dft", "known_error": "On alloys and other crystals with few anions or none in our tests, it missed measured formation enthalpies by 0.05 eV per atom and volumes by 1.5% on average. Its competing phases and elements may have used any of our builds. Put on one zero, their energies agreed within 0.13 meV per atom in nine of ten, but about one magnetic run in fifty ended in another state."}, "notes": ["A learned potential took the relaxation's first steps, and DFT finished it. No distortion of lower symmetry was looked for, except any that an order of spins or orbitals brings, so the crystal may be unstable against one.", "The hull is built from a list of measured and predicted phases of these elements, in the same method. Most of those were relaxed by a learned potential and then loosely by DFT, which in a few left the potential's cell as it was.", "In our tests the cohesive energies of 22 transition metals missed by 0.4 eV per atom on average, and a compound carries its elements' errors in proportion.", "The states at the Fermi level are averaged over about 0.1 eV.", "A label such as Rh1 counts that element's sites, in the structure's order.", "Our list of phases has no other structure of this formula, so none was compared."], "structure": {"cell": {"a": 7.156, "b": 7.385, "c": 8.028}, "sites": [["Rh", "8l", 0, 0.189, 0.2364], ["Rh", "8m", 0.3136, 0, 0.3222], ["Rh", "8n", 0.2904, 0.187, 0], ["Si", "2a", 0, 0, 0], ["Si", "2c", 0.5, 0.5, 0], ["B", "4g", 0, 0.3563, 0], ["B", "4j", 0.5, 0, 0.1149]], "relaxed_in": "r²SCAN", "before_relaxation": {"source": "a calculated one from the Alexandria database", "space_group": "Immm", "cell": {"a": 7.233, "b": 7.477, "c": 8.071}, "sites": [["Rh", "8l", 0, 0.1892, 0.2366], ["Rh", "8m", 0.3138, 0, 0.3222], ["Rh", "8n", 0.2898, 0.1864, 0], ["Si", "2a", 0, 0, 0], ["Si", "2c", 0.5, 0.5, 0], ["B", "4g", 0, 0.3564, 0], ["B", "4j", 0.5, 0, 0.1141]]}}, "values": {"formation_energy_eV_per_atom": -0.394, "energy_above_hull_meV_per_atom": 66, "cohesive_energy_eV_per_atom": 5.92, "band_gap_eV": 0.0, "states_at_fermi_level_per_eV_per_atom": 0.84, "unenhanced_sommerfeld_coefficient_mJ_per_K2_per_mol_of_atoms": 1.97, "density_g_per_cm3": 10.44, "volume_Å3_per_atom": 11.78, "magnetic_order": "none", "dimensions_of_bonding": 3, "is_polar": false, "nearest_neighbours_Å": {"B–B": 1.84, "Rh–B": 2.13, "Rh–Si": 2.36}, "neighbours": {"Rh1": "2 B at 2.26 and 2.59 Å, 2 Si at 2.36 and 2.53 Å and 9 Rh at 2.70 to 2.81 Å", "Rh2": "3 B (1 at 2.13 and 2 at 2.22 Å), 1 Si at 2.66 Å and 10 Rh at 2.67 to 2.94 Å", "Rh3": "3 B (2 at 2.24 and 1 at 2.42 Å), 2 Si at 2.49 and 2.76 Å and 10 Rh at 2.75 to 3.00 Å", "Si1": "8 Rh (4 at 2.36 and 4 at 2.49 Å) and 2 B at 2.63 Å", "Si2": "12 Rh (4 at 2.53, 4 at 2.66 and 4 at 2.76 Å) [icosahedron]", "B1": "1 B at 2.12 Å, 8 Rh (4 at 2.22, 2 at 2.26 and 2 at 2.42 Å) and 1 Si at 2.63 Å", "B2": "1 B at 1.84 Å and 8 Rh (2 at 2.13, 4 at 2.24 and 2 at 2.59 Å)"}, "lowest_mixture_of_other_formulas": [{"formula": "Rh2B", "space_group": "P2_1/m", "share_of_atoms": 0.667, "formation_energy_eV_per_atom": -0.316, "structure_is_from": "our own calculations"}, {"formula": "Rh2Si", "space_group": "Pnma", "share_of_atoms": 0.333, "formation_energy_eV_per_atom": -0.748, "structure_is_from": "the Materials Project"}], "energy_above_that_mixture_meV_per_atom": 66}, "notes_on_the_results": {"notes": ["The formation energy is relative to fcc Rh, diamond Si and α-rhombohedral B.", "No lower state came from starting with parallel or opposed spins."]}, "run_times": {"relaxation_and_ground_state": ["The learned potential PET-MAD, first guess at the structure, which DFT may not use (18 atoms): 9 s on 4 vCPUs (AMD EPYC).", "r²SCAN single point, 2 runs (18 atoms): 18 s (45 k-points, spin-polarised) and 20 s (192 k-points, light settings) on 4 vCPUs (Intel Xeon).", "r²SCAN single point, 10 runs (18 atoms): from 9 s to 25 s (both of those: 192 k-points, spin-polarised, light settings) on 16 vCPUs (Intel Xeon), summing to 2.5 min.", "r²SCAN relaxation (18 atoms, 192 k-points, 6 steps): 10 s on 16 vCPUs (Intel Xeon).", "r²SCAN single point with band energies (18 atoms, 6×6×6 k-mesh, bands at 176 k-points): 15 s on 16 vCPUs (Intel Xeon).", "Together these used 50 vCPU-minutes."]}}